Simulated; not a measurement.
{"formula": "Ti3SnC", "space_group": "Cmcm", "property": "plasma frequency and Fermi velocity", "method": {"name": "r²SCAN", "program": "The DFT code and BoltzTraP2 26.3.1", "known_error": "In our tests on 28 metals, its plasma frequencies missed the measured ones by 13% in the median and were mostly too high, most of all in the magnets Fe and FeSn, at 1.7 and 2.6 times the measured."}, "notes": ["BoltzTraP2 interpolated the bands from 264 irreducible k-points. The sums over the Fermi surface are at 300 K, without spin–orbit coupling. The plasma frequency is Drude's, unscreened. All electrons are taken to have one mean free path λ, which isn't calculated. Correlations that make electrons heavier are left out."], "structure": {"cell": {"a": 3.175, "b": 11.408, "c": 8.516}, "sites": [["Ti", "4c", 0, 0.0304, 0.25], ["Ti", "8f", 0, 0.3823, 0.0391], ["Sn", "4c", 0, 0.7448, 0.25], ["C", "4a", 0, 0, 0]], "relaxed_in": "r²SCAN", "starting_structure": "a calculated one from the Alexandria database"}, "values": {"plasma_frequency_eV": 3.26, "rms_fermi_velocity_1e5_m_per_s": 3.44, "resistivity_times_mean_free_path_1e-16_ohm_m2": 16.3, "lowest_plasma_frequency_eV": 2.03, "highest_plasma_frequency_eV": 4.29, "resistivity_times_mean_free_path_along_best_axis_1e-16_ohm_m2": 9.73, "resistivity_times_mean_free_path_along_worst_axis_1e-16_ohm_m2": 38.6}, "ground_state": {"method": "r²SCAN", "program": "dft", "energy_above_hull_meV_per_atom": 0, "magnetic_order": "none"}, "notes_on_the_results": {"notes": ["The plasma frequency is 4.29 eV along a, 3.07 along c and 2.03 along b, with a root mean square of 3.26. On their own k-mesh, these sums have 0.53 states per eV and atom at the Fermi level.", "The resistivity times λ is 9.73 × 10⁻¹⁶ Ω m² along a, 18.0 along c and 38.6 along b, with a harmonic mean of 16.3."]}, "run_times": {"this_property": ["r²SCAN single point with band energies, 3 runs (10 atoms, 288 k-points): from 8 s (bands at 96 k-points) to 13 s (bands at 320 k-points) on 16 vCPUs (AMD EPYC), summing to 32 s.", "BoltzTraP2, band interpolation and Boltzmann transport, 2 runs (10 atoms, 7 bands): 3 s (96 irreducible k-points) and 3 s (264 irreducible k-points) on 4 vCPUs (Intel Xeon).", "Together these used 8.9 vCPU-minutes."]}}